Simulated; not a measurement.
{"formula": "Na2Ca2(CO3)3", "space_group": "Amm2", "property": "phonon spectrum", "method": {"name": "harmonic phonons by finite displacements in r²SCAN", "program": "The DFT code for the forces and phonopy 4.13 for the interpolation, with our own scripts for the force constants and sums", "known_error": "In our tests of r²SCAN on insulators without moments, the highest optical frequency at Γ, without any longitudinal shift, was typically 1.3% from the measured one (91 crystals) and the entropy at 298 K 1.2% (62), with nine in ten within about 6 and 4%, but one soft polar mode was 30% too low."}, "notes": ["The force constants are from frozen waves at 6 distinct wavevectors, on a superlattice that is at least 9 Å across.", "The LO–TO splitting is from Born charges and ε∞ found by perturbation theory with r²SCAN.", "The optical frequencies at Γ are without the shift of the longitudinal modes.", "On a superlattice under 10 Å across the displacements may be off by 5% or more, since it has few of the long waves on which they rest.", "The sums over the modes are given whether or not the crystal survives to each temperature, and leave out anharmonicity and thermal expansion.", "An instability between the calculated wavevectors could be missed, as could a weak one to a uniform strain.", "The Debye temperature is that of a Debye spectrum with the same mean frequency, and can lie far from the usual one, which rests on the sound waves.", "The dispersion's lines are in the reciprocal axes of the conventional cell, and run from Γ up to the wave that doubles the primitive cell. A point with * is interpolated, which is least sure for the lowest branches, and can make a real mode imaginary. At ζ = 0 the longitudinal modes have their shift for that direction. On a superlattice under 10 Å across, a low mode with * can be off by half or more, as one was in our test of HfVGe.", "Wavevectors q are in the reciprocal axes of the conventional cell. After ≡ comes the shortest equivalent one.", "The remaining notes are on the crystal's structure and ground state.", "The gap in r²SCAN is typically 20 to 30% too narrow, by our tests."], "values": {"has_imaginary_modes": false, "highest_frequency_cm-1": 1598, "optical_frequencies_at_gamma_cm-1": [111, 136, 137, 144, 159, 160, 168, 170, 174, 181, 186, 186, 199, 203, 204, 207, 209, 219, 230, 250, 251, 263, 268, 272, 276, 294, 320, 693, 694, 709, 710, 713, 731, 839, 853, 861, 1084, 1101, 1102, 1414, 1431, 1445, 1483, 1493, 1529], "highest_longitudinal_frequency_at_gamma_cm-1": 1598, "frequencies_at_zone_boundary_cm-1": {"q = (1/2, 1/2, 1/2)": [65, 86, 108, 121, 137, 149, 156, 159, 167, 174, 178, 180, 189, 197, 201, 204, 213, 214, 223, 233, 242, 246, 251, 259, 266, 268, 282, 297, 322, 327, 690, 692, 696, 720, 725, 732, 842, 857, 859, 1084, 1092, 1093, 1398, 1463, 1483, 1492, 1501, 1546], "q = (0, 0, 1) ≡ (0, 1, 0)": [77, 96, 96, 102, 117, 133, 139, 160, 164, 169, 170, 180, 186, 187, 191, 191, 196, 206, 218, 220, 220, 227, 238, 253, 272, 286, 289, 296, 312, 343, 693, 698, 703, 711, 712, 726, 839, 852, 865, 1085, 1101, 1102, 1417, 1431, 1445, 1467, 1560, 1574], "q = (0, 1/2, 1/2)": [77, 93, 94, 99, 122, 133, 133, 153, 159, 160, 161, 172, 180, 190, 193, 194, 206, 208, 214, 222, 225, 239, 249, 263, 263, 279, 281, 295, 316, 334, 692, 700, 703, 711, 712, 730, 839, 858, 861, 1085, 1101, 1102, 1420, 1431, 1445, 1500, 1523, 1557], "q = (1/2, 0, 1) ≡ (1/2, 1, 0)": [82, 100, 123, 133, 143, 146, 149, 161, 168, 174, 178, 183, 184, 185, 188, 195, 216, 222, 232, 238, 239, 242, 248, 256, 272, 287, 293, 305, 308, 329, 690, 692, 695, 720, 725, 728, 842, 852, 863, 1084, 1092, 1093, 1412, 1448, 1458, 1497, 1518, 1556], "q = (1/2, 0, 0)": [93, 101, 102, 109, 119, 143, 152, 156, 166, 168, 180, 181, 183, 189, 196, 210, 213, 215, 217, 217, 244, 251, 253, 256, 266, 271, 292, 297, 309, 332, 686, 693, 704, 719, 726, 735, 843, 853, 860, 1084, 1092, 1094, 1409, 1461, 1466, 1497, 1499, 1555]}, "dispersion_cm-1": {"(ζ, 0, 0)": {"ζ = 0": [0, 0, 0, 111, 136, 144, 148, 159, 160, 168, 172, 174, 183, 186, 186, 199, 203, 204, 207, 211, 219, 250, 251, 259, 263, 268, 276, 294, 320, 362, 693, 694, 709, 710, 715, 731, 841, 853, 861, 1084, 1101, 1102, 1414, 1431, 1483, 1493, 1529, 1545], "ζ = 1/4*": [57, 57, 96, 127, 131, 143, 145, 158, 161, 170, 172, 178, 191, 192, 193, 201, 205, 213, 215, 220, 223, 238, 253, 256, 264, 264, 274, 303, 321, 346, 689, 693, 706, 715, 721, 732, 842, 853, 861, 1084, 1096, 1098, 1411, 1446, 1474, 1493, 1517, 1550], "ζ = 1/2": [93, 101, 102, 109, 119, 143, 152, 156, 166, 168, 180, 181, 183, 189, 196, 210, 213, 215, 217, 217, 244, 251, 253, 256, 266, 271, 292, 297, 309, 332, 686, 693, 704, 719, 726, 735, 843, 853, 860, 1084, 1092, 1094, 1409, 1461, 1466, 1497, 1499, 1555]}, "(0, ζ, 0)": {"ζ = 0": [0, 0, 0, 111, 136, 137, 144, 159, 160, 168, 170, 174, 181, 186, 186, 203, 204, 207, 209, 212, 220, 230, 251, 251, 268, 272, 272, 276, 314, 381, 694, 694, 709, 710, 713, 733, 839, 853, 864, 1084, 1102, 1102, 1414, 1431, 1445, 1483, 1528, 1598], "ζ = 1/2*": [49, 52, 103, 107, 119, 140, 144, 146, 159, 164, 173, 177, 179, 189, 191, 195, 196, 211, 213, 217, 227, 227, 255, 258, 263, 270, 282, 282, 313, 366, 692, 697, 706, 710, 713, 729, 839, 853, 864, 1084, 1101, 1102, 1415, 1431, 1445, 1475, 1541, 1590], "ζ = 1": [77, 96, 96, 102, 117, 133, 139, 160, 164, 169, 170, 180, 186, 187, 191, 191, 196, 206, 218, 220, 220, 227, 238, 253, 272, 286, 289, 296, 312, 343, 693, 698, 703, 711, 712, 726, 839, 852, 865, 1085, 1101, 1102, 1417, 1431, 1445, 1467, 1560, 1574]}, "(0, 0, ζ)": {"ζ = 0": [0, 0, 0, 111, 136, 137, 144, 159, 160, 168, 170, 174, 181, 186, 186, 199, 203, 204, 209, 219, 230, 243, 250, 263, 268, 272, 274, 294, 320, 345, 693, 694, 710, 710, 713, 731, 839, 860, 861, 1084, 1101, 1102, 1431, 1434, 1445, 1493, 1529, 1531], "ζ = 1/2*": [73, 80, 101, 112, 124, 124, 127, 152, 161, 167, 172, 173, 178, 184, 187, 199, 200, 210, 214, 223, 232, 238, 245, 256, 263, 279, 281, 289, 330, 331, 693, 697, 704, 711, 712, 728, 839, 857, 862, 1085, 1100, 1102, 1426, 1431, 1445, 1495, 1526, 1552], "ζ = 1": [77, 96, 96, 102, 117, 133, 139, 160, 164, 169, 170, 180, 186, 187, 191, 191, 196, 206, 218, 220, 220, 227, 238, 253, 272, 286, 289, 296, 312, 343, 693, 698, 703, 711, 712, 726, 839, 852, 865, 1085, 1101, 1102, 1417, 1431, 1445, 1467, 1560, 1574]}}, "density_of_states": {"bin_width_cm-1": 100, "percent_of_modes": [4, 28, 26, 5, 0, 0, 5, 7, 6, 0, 5, 1, 0, 0, 8, 4]}, "mean_frequency_cm-1": 521, "mean_frequency_by_element_cm-1": {"Na": 197, "Ca": 212, "C": 1013, "O": 497}, "debye_temperature_of_the_mean_frequency_K": 999, "widest_gap_cm-1": 305, "branch_groups": [{"branches": 30, "range_cm-1": [0, 381], "kinetic_energy_percent": {"O": 54, "Ca": 20, "Na": 20}}, {"branches": 6, "range_cm-1": [686, 735], "kinetic_energy_percent": {"O": 92}}, {"branches": 1, "range_cm-1": [839, 843], "kinetic_energy_percent": {"C": 79, "O": 21}}, {"branches": 2, "range_cm-1": [852, 865], "kinetic_energy_percent": {"C": 78, "O": 22}}, {"branches": 1, "range_cm-1": [1083, 1085], "kinetic_energy_percent": {"O": 98}}, {"branches": 2, "range_cm-1": [1091, 1102], "kinetic_energy_percent": {"O": 100}}, {"branches": 6, "range_cm-1": [1398, 1598], "kinetic_energy_percent": {"C": 72, "O": 28}}], "zero_point_energy_meV_per_atom": 96.8, "vibrational_free_energy_meV_per_atom": {"50 K": 97, "100 K": 95, "200 K": 86, "298 K": 70, "600 K": -9, "1000 K": -165}, "vibrational_entropy_J_per_K_mol_atoms": {"50 K": 1.0, "100 K": 4.7, "200 K": 12.4, "298 K": 18.4, "600 K": 31.5, "1000 K": 42.9}, "isochoric_heat_capacity_J_per_K_mol_atoms": {"50 K": 2.7, "100 K": 8.3, "200 K": 13.7, "298 K": 16.4, "600 K": 20.9, "1000 K": 23.1}, "isochoric_specific_heat_at_298_K_J_per_g_K": 0.857, "mean_on_site_force_constant_N_per_m": {"Na": 59, "Ca": 122, "C": 908, "O": 390}, "rms_displacement_along_one_axis_at_298_K_Å": {"Na": 0.114, "Ca": 0.086, "C": 0.089, "O": 0.111}, "rms_displacement_along_one_axis_at_0_K_Å": {"Na": 0.065, "Ca": 0.048, "C": 0.053, "O": 0.064}, "rms_displacement_by_axis_at_298_K_Å": {"Na": {"a": 0.116, "b": 0.096, "c": 0.126}, "Ca": {"a": 0.091, "b": 0.079, "c": 0.087}, "C": {"a": 0.09, "b": 0.09, "c": 0.088}, "O": {"a": 0.115, "b": 0.104, "c": 0.112}}}, "measured": ["Measured: highest zone-centre phonon 1513 cm⁻¹ (295 K, Raman spectroscopy)."], "structure": {"cell": {"a": 4.945, "b": 11.005, "c": 7.072}, "sites": [["Na", "2a", 0, 0, 0], ["Na", "2b", 0.5, 0, 0.3114], ["Ca", "4d", 0, 0.2162, 0.3846], ["C", "2a", 0, 0, 0.6123], ["C", "4e", 0.5, 0.2051, 0.0576], ["O", "2a", 0, 0, 0.4273], ["O", "4d", 0, 0.1018, 0.6992], ["O", "4e", 0.5, 0.1957, 0.4636], ["O", "8f", 0.2735, 0.1547, 0.1023]], "relaxed_in": "r²SCAN", "starting_structure": "a measured one from the Crystallography Open Database"}, "ground_state": {"method": "r²SCAN", "program": "dft", "energy_above_hull_meV_per_atom": 0, "magnetic_order": "none"}, "notes_on_the_results": {"notes": ["The zone's boundary is listed only where a wave doubles the cell. The softest mode there has 73% of its kinetic energy on O and 14% on C. O moves furthest."]}, "run_times": {"this_property": ["r²SCAN single point, 31 runs (16 atoms, 64 k-points): 15 to 28 s each on 4 vCPUs, summing to 11 min.", "r²SCAN single point, 96 runs (32 atoms, 32 k-points): 8 to 16 s each on 16 vCPUs (AMD EPYC), summing to 18 min.", "r²SCAN DFPT permittivity and Born charges with their ground state (16 atoms, 48 k-points, further k-points of its own for the field's response): 10 s on 16 vCPUs (AMD EPYC).", "phonopy, phonon spectrum and thermal properties from given force constants (16 atoms): 3 s on 4 vCPUs (AMD EPYC).", "phonopy, phonon density of states from given force constants (16 atoms): 3 s on 4 vCPUs (AMD EPYC).", "phonopy, phonon dispersion from given force constants (16 atoms): 2 s on 4 vCPUs (AMD EPYC).", "Together these used 5.6 vCPU-hours."]}}